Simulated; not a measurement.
{"material": "amorphous SiO₂/largely crystalline HfO₂ with an oxide layer of 50% Al and 50% La", "family": "dipole layers between amorphous silica and largely crystalline hafnia", "design": {"dopant": "Al", "codopant": "La", "share": 50}, "added_cations_1e14_per_cm2": {"Al": 3.63, "La": 3.63}, "method": "Learned potentials made this structure. NEP89 quenched the two films, and PET-MAD relaxed them, and then, with every mass set to 25 u, melted the middle of the stack at 5000 K, held it at 3200 K for 4.5 ps, cooled it to 1400 K in 9 ps and then to 100 K, and relaxed it. r²SCAN at 500 eV (PAW, Γ point, dipole correction) then relaxed it for up to 12 steps, towards 0.12 eV/Å. Atoms tagged 0 stayed where the potentials put them, and those tagged 2 moved as one body. The undoped stacks' and crystalline oxides' values were calculated beforehand in the DFT code, with the same PAW files. A threshold shift is the vacuum step of a blank, which is the same stack with a layer of HfO₂, less this stack's.", "check_against_measurements": "This method missed its check: for six elements, differences between mean shifts were 0.32 V off, where 0.25 was allowed and predicting no change gives 0.44. That supports a large change's direction, and not its size. The other quantities are unchecked. Measured with Al alone, in other stacks: +40 mV for each 10¹⁴/cm² (Suarez-Segovia et al., IEEE Electron Device Letters), and +0.12 V for 0.56 nm of its oxide (Zheng et al., IEEE Transactions on Electron Devices, 2022).", "limits": "There is no silicon channel, gate metal or fixed charge, and the layer was put at the interface by hand. The potentials have no explicit long-range electrostatics. PET-MAD's energies favour large dipoles more than r²SCAN's do, so it probably exaggerates differences between layers. The slab's free faces can set its gap. The melt's height is fixed by an assumed volume for each oxide, which the added thickness mostly repeats.", "note": "This is one small glass. Its step scatters from glass to glass by 0.6 to 1.2 V, depending on the layer, so only the mean of many is a prediction. A state's shares are as the DFT code divides it among the atoms, and another division would give other shares.", "zero_of_the_shifts": "The blank only adds HfO₂ to HfO₂, which should shift nothing, yet its vacuum step lies 0.26 ± 0.05 V from that of the stack with no layer, for an unknown cause. So the zero of these shifts is unsure by about that much, and those from the blank were mostly more negative than the measured ones.", "threshold_shift_of_all_cells_V": {"mean": -0.405, "standard_error": 0.08, "cells": 128, "mean_from_the_stack_with_no_layer": -0.14}, "r2SCAN": {"vacuum_step_hafnia_less_silica_eV": -2.897, "slab_gap_eV": 3.065, "highest_filled_state_shares": {"O": 0.95, "Si": 0.02, "Hf": 0.0, "La": 0.02, "Al": 0.01}, "lowest_empty_state_shares": {"O": 0.4, "Si": 0.0, "Hf": 0.6, "La": 0.0, "Al": 0.0}, "threshold_shift_V": 1.073, "largest_force_left_eV_per_angstrom": 0.074, "dopants": {"Al": {"effective_coordination_number": 3.95, "oxygen_bond_angstrom": 1.785, "share_of_its_oxygens_on_Si": 0.43, "share_of_its_oxygens_on_Hf": 0.36}, "La": {"effective_coordination_number": 5.37, "oxygen_bond_angstrom": 2.428, "share_of_its_oxygens_on_Si": 0.5, "share_of_its_oxygens_on_Hf": 0.35}}, "Si_O_Si_bridges": 41, "oxygens_on_one_Si": 14, "O_O_bonds": 0}, "structure_from_the_learned_potentials": {"cell_angstrom": [10.5, 10.5, 29.0], "elements": "O Si O O O O O O Si Si O O O Si O O O Si O O Si O O O Si Si O Si Si Si Si O O O O O O Si Si O Si O Si O O O O O Si Si O O O Si O O O Si O O Si O Si O O Si Si O O O O O Hf O O O Hf O O O O O O O O O Hf O Hf O O O O O O O Hf O O O O O Hf O Hf O O O Hf O Hf Hf Hf O O O Hf O Hf Hf O O O Hf Hf O Hf O Hf O O Hf O O O Hf O Hf Hf Hf O Hf O O O La O Al O O O Al La O O O O O La Al O O Al La", "tags": "11000011000111110101000110110001100010001001010111000100100101010110100021211122221122221212212211122111121222221212111121122122212211111212211111111111111111111111", "positions_angstrom": [[9.047, 3.532, 12.064], [0.637, 1.341, 9.284], [7.84, 9.416, 5.673], [8.157, 5.403, 7.462], [1.144, 0.239, 5.919], [3.814, 4.537, 5.66], [7.244, 8.868, 10.221], [6.897, 0.889, 9.625], [5.002, 1.686, 6.195], [2.759, 5.348, 6.622], [5.724, 2.92, 5.449], [5.64, 4.014, 12.308], [3.294, 0.688, 12.141], [9.508, 6.71, 15.016], [4.214, 8.904, 12.715], [3.251, 4.102, 11.2], [7.448, 3.324, 8.97], [10.091, 3.96, 10.909], [1.737, 1.59, 8.041], [2.659, 4.614, 13.758], [8.158, 5.497, 5.834], [0.932, 2.723, 5.721], [3.029, 6.828, 6.041], [9.346, 4.93, 9.828], [8.501, 8.442, 11.201], [9.995, 9.21, 8.725], [9.794, 8.522, 10.163], [1.685, 0.904, 12.119], [6.322, 9.556, 6.239], [4.019, 7.942, 6.657], [8.679, 4.283, 8.512], [4.806, 9.838, 10.216], [8.158, 6.975, 11.773], [1.177, 5.092, 6.521], [6.14, 9.698, 7.856], [0.122, 8.522, 5.676], [0.698, 0.213, 13.194], [4.744, 5.787, 8.519], [5.435, 4.437, 5.904], [9.903, 0.354, 8.774], [4.582, 10.214, 11.786], [5.652, 0.36, 5.578], [0.051, 3.935, 6.299], [5.187, 5.478, 10.038], [9.838, 3.474, 7.694], [5.128, 2.818, 10.054], [8.956, 8.503, 7.712], [1.334, 0.604, 10.56], [2.136, 4.06, 12.341], [6.255, 2.245, 9.068], [4.578, 7.365, 8.093], [5.369, 8.294, 5.825], [9.338, 4.465, 5.345], [4.212, 9.138, 14.317], [8.583, 6.984, 5.434], [2.973, 9.179, 6.566], [0.121, 2.697, 10.023], [1.333, 9.26, 6.523], [5.412, 1.902, 7.74], [1.573, 2.509, 12.603], [9.041, 8.372, 6.09], [2.901, 8.438, 15.017], [1.845, 1.586, 6.422], [8.798, 9.441, 12.412], [5.596, 4.886, 7.466], [4.835, 4.124, 10.932], [6.279, 9.896, 9.474], [3.397, 1.702, 6.012], [0.812, 4.74, 11.681], [3.217, 5.222, 8.205], [0.969, 8.95, 8.08], [6.674, 5.241, 5.205], [6.51, 7.786, 23.369], [7.896, 6.84, 15.262], [10.466, 6.047, 23.742], [3.028, 6.045, 19.98], [9.934, 9.377, 18.459], [1.098, 2.177, 19.157], [2.408, 9.543, 23.789], [5.213, 9.534, 23.738], [2.727, 4.288, 21.965], [0.008, 4.299, 21.779], [8.677, 9.469, 20.249], [5.737, 4.479, 17.966], [2.409, 6.037, 23.783], [7.983, 0.789, 21.978], [6.509, 0.786, 23.365], [7.655, 9.539, 23.795], [2.112, 4.041, 19.732], [0.014, 0.79, 21.782], [9.639, 5.311, 14.211], [10.459, 2.55, 23.733], [2.733, 0.788, 21.974], [8.97, 0.38, 14.921], [5.264, 7.78, 21.78], [7.986, 7.793, 21.984], [1.704, 7.684, 16.338], [4.327, 3.313, 15.719], [8.872, 0.694, 18.345], [5.256, 4.285, 21.773], [2.403, 2.542, 23.784], [6.336, 9.628, 19.217], [7.429, 0.777, 19.798], [0.645, 9.245, 16.923], [4.917, 2.664, 17.505], [0.016, 7.804, 21.789], [6.392, 1.382, 16.641], [7.98, 4.294, 21.972], [3.847, 6.037, 22.256], [7.65, 2.539, 23.784], [9.098, 6.043, 22.268], [1.259, 4.291, 23.362], [4.279, 5.979, 18.125], [5.262, 0.782, 21.778], [3.517, 9.512, 20.177], [5.212, 6.03, 23.734], [7.203, 7.835, 19.83], [3.75, 1.008, 18.038], [2.122, 8.017, 19.845], [9.564, 6.06, 18.323], [5.208, 2.538, 23.731], [5.557, 8.496, 14.999], [8.535, 6.086, 20.152], [1.265, 7.793, 23.372], [1.26, 0.792, 23.367], [5.97, 6.214, 19.71], [3.849, 9.538, 22.261], [7.655, 6.036, 23.793], [9.093, 2.543, 22.259], [1.064, 9.826, 19.588], [10.465, 9.551, 23.753], [3.843, 2.539, 22.254], [5.419, 5.666, 14.688], [8.651, 2.569, 20.157], [9.456, 2.502, 16.511], [9.768, 2.756, 18.432], [3.396, 2.525, 20.267], [6.505, 4.287, 23.361], [2.564, 0.788, 19.634], [9.102, 9.543, 22.273], [2.734, 7.791, 21.977], [6.952, 4.358, 19.626], [6.234, 2.368, 19.311], [0.436, 7.405, 18.954], [4.3, 0.127, 14.958], [9.955, 2.881, 14.117], [8.44, 7.865, 18.202], [6.17, 6.963, 15.579], [7.646, 2.716, 14.527], [5.838, 0.484, 12.386], [10.221, 8.088, 14.511], [3.845, 4.925, 15.053], [5.481, 2.031, 13.907], [3.309, 4.068, 18.223], [10.387, 6.451, 16.43], [5.635, 7.231, 17.256], [8.374, 4.37, 18.21], [3.13, 5.955, 16.355], [7.489, 5.306, 12.994], [9.769, 9.742, 13.809], [0.398, 4.568, 18.749], [3.007, 7.915, 18.012], [8.036, 1.546, 15.858], [5.01, 9.63, 17.154]]}, "structure_after_r2SCAN": {"cell_angstrom": [10.5, 10.5, 29.0], "elements": "O Si O O O O O O Si Si O O O Si O O O Si O O Si O O O Si Si O Si Si Si Si O O O O O O Si Si O Si O Si O O O O O Si Si O O O Si O O O Si O O Si O Si O O Si Si O O O O O Hf O O O Hf O O O O O O O O O Hf O Hf O O O O O O O Hf O O O O O Hf O Hf O O O Hf O Hf Hf Hf O O O Hf O Hf Hf O O O Hf Hf O Hf O Hf O O Hf O O O Hf O Hf Hf Hf O Hf O O O La O Al O O O Al La O O O O O La Al O O Al La", "tags": "11000011000111110101000110110001100010001001010111000100100101010110100021211122221122221212212211122111121222221212111121122122212211111212211111111111111111111111", "positions_angstrom": [[9.073, 3.488, 12.011], [0.645, 1.331, 9.264], [7.84, 9.416, 5.673], [8.157, 5.403, 7.462], [1.144, 0.239, 5.919], [3.814, 4.537, 5.66], [7.251, 8.882, 10.237], [6.944, 0.887, 9.602], [5.002, 1.686, 6.195], [2.759, 5.348, 6.622], [5.724, 2.92, 5.449], [5.627, 4.023, 12.298], [3.328, 0.629, 12.109], [9.657, 6.694, 14.858], [4.343, 8.859, 12.585], [3.266, 4.131, 11.105], [7.448, 3.324, 8.97], [10.12, 3.95, 10.87], [1.737, 1.59, 8.041], [2.753, 4.661, 13.665], [8.158, 5.497, 5.834], [0.932, 2.723, 5.721], [3.029, 6.828, 6.041], [9.35, 4.934, 9.828], [8.521, 8.474, 11.202], [9.995, 9.21, 8.725], [9.811, 8.544, 10.172], [1.738, 0.909, 12.072], [6.322, 9.556, 6.239], [4.019, 7.942, 6.657], [8.679, 4.283, 8.512], [4.803, 9.864, 10.113], [8.211, 6.998, 11.768], [1.177, 5.092, 6.521], [6.14, 9.698, 7.856], [0.122, 8.522, 5.676], [0.724, 0.28, 13.167], [4.744, 5.787, 8.519], [5.435, 4.437, 5.904], [9.903, 0.354, 8.774], [4.619, 10.2, 11.682], [5.652, 0.36, 5.578], [0.051, 3.935, 6.299], [5.232, 5.47, 10.026], [9.838, 3.474, 7.694], [5.159, 2.784, 10.07], [8.956, 8.503, 7.712], [1.353, 0.593, 10.535], [2.19, 4.085, 12.272], [6.272, 2.23, 9.053], [4.578, 7.365, 8.093], [5.369, 8.294, 5.825], [9.338, 4.465, 5.345], [4.358, 9.132, 14.174], [8.583, 6.984, 5.434], [2.973, 9.179, 6.566], [0.164, 2.7, 9.998], [1.333, 9.26, 6.523], [5.412, 1.902, 7.74], [1.684, 2.516, 12.546], [9.041, 8.372, 6.09], [3.041, 8.433, 14.842], [1.845, 1.586, 6.422], [8.82, 9.465, 12.424], [5.596, 4.886, 7.466], [4.857, 4.119, 10.895], [6.308, 9.903, 9.45], [3.397, 1.702, 6.012], [0.83, 4.726, 11.66], [3.217, 5.222, 8.205], [0.969, 8.95, 8.08], [6.674, 5.241, 5.205], [6.664, 7.9, 23.181], [8.062, 6.878, 15.151], [10.621, 6.161, 23.554], [3.199, 6.155, 19.808], [10.09, 9.476, 18.219], [1.265, 2.298, 18.992], [2.563, 9.657, 23.601], [5.368, 9.648, 23.55], [2.881, 4.402, 21.777], [0.162, 4.413, 21.591], [8.853, 9.581, 20.06], [5.886, 4.58, 17.807], [2.563, 6.151, 23.595], [8.137, 0.903, 21.79], [6.663, 0.9, 23.177], [7.809, 9.653, 23.607], [2.276, 4.145, 19.553], [0.168, 0.904, 21.594], [9.747, 5.284, 14.087], [10.613, 2.664, 23.545], [2.887, 0.902, 21.786], [9.08, 0.257, 14.996], [5.418, 7.894, 21.592], [8.14, 7.907, 21.796], [1.831, 7.702, 16.136], [4.48, 3.36, 15.582], [9.002, 0.788, 18.129], [5.41, 4.399, 21.584], [2.557, 2.656, 23.596], [6.502, 9.724, 19.058], [7.592, 0.873, 19.598], [0.821, 9.294, 16.726], [5.062, 2.751, 17.37], [0.17, 7.918, 21.601], [6.52, 1.4, 16.598], [8.134, 4.408, 21.784], [4.001, 6.151, 22.068], [7.804, 2.653, 23.596], [9.252, 6.157, 22.08], [1.413, 4.405, 23.174], [4.419, 6.08, 17.949], [5.416, 0.896, 21.589], [3.669, 9.628, 19.993], [5.366, 6.144, 23.546], [7.377, 7.94, 19.628], [3.87, 1.108, 17.866], [2.279, 8.134, 19.638], [9.728, 6.157, 18.154], [5.362, 2.652, 23.543], [5.716, 8.536, 14.861], [8.714, 6.21, 19.983], [1.419, 7.907, 23.184], [1.414, 0.906, 23.179], [6.149, 6.316, 19.565], [4.003, 9.652, 22.073], [7.809, 6.15, 23.605], [9.247, 2.657, 22.071], [1.219, 9.937, 19.361], [10.619, 9.665, 23.565], [3.998, 2.653, 22.066], [5.571, 5.719, 14.605], [8.844, 2.644, 19.985], [9.619, 2.559, 16.374], [9.942, 2.879, 18.269], [3.564, 2.633, 20.088], [6.659, 4.401, 23.172], [2.707, 0.901, 19.461], [9.256, 9.657, 22.085], [2.888, 7.905, 21.789], [7.102, 4.473, 19.455], [6.402, 2.492, 19.19], [0.586, 7.512, 18.78], [4.41, 0.124, 14.827], [10.072, 2.818, 14.004], [8.606, 7.965, 18.001], [6.343, 7.024, 15.458], [7.778, 2.619, 14.459], [5.894, 0.459, 12.252], [10.414, 8.06, 14.368], [3.994, 4.961, 14.902], [5.638, 1.99, 13.783], [3.464, 4.163, 18.056], [10.547, 6.454, 16.27], [5.806, 7.321, 17.131], [8.536, 4.471, 18.048], [3.281, 6.007, 16.201], [7.555, 5.285, 12.905], [9.857, 9.726, 13.777], [0.564, 4.679, 18.588], [3.151, 7.997, 17.825], [8.187, 1.513, 15.832], [5.129, 9.718, 16.996]]}, "run_times": ["melt and quench of 2 cells with the learned potential PET-MAD, 64 runs (164 atoms): 2,289 to 4,539 s each on 4 vCPUs (AMD EPYC, Intel Xeon).", "r²SCAN relaxation, 128 runs (164 atoms): 127 to 995 s each on 16 vCPUs (AMD EPYC, Intel Xeon).", "HSE06 single point, 4 runs (164 atoms): 463 to 758 s each on 16 vCPUs (AMD EPYC)."]}